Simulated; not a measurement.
{"formula": "Ba3RuO7", "space_group": "P4/mbm", "property": "relaxed structure and formation energy", "method": {"name": "r²SCAN", "program": "dft", "known_error": "On oxides and halides in our tests, it missed measured formation enthalpies by 0.07 eV per atom and volumes by 1% on average. Its competing phases and elements may have used any of our builds. Put on one zero, their energies agreed within 0.13 meV per atom in nine of ten, but about one magnetic run in fifty ended in another state."}, "notes": ["A learned potential took the relaxation's first steps, and DFT finished it. No distortion of lower symmetry was looked for, except any that an order of spins or orbitals brings, so the crystal may be unstable against one.", "The hull is built from a list of measured and predicted phases of these elements, in the same method. Most of those were relaxed by a learned potential and then loosely by DFT, which in a few left the potential's cell as it was.", "In our tests the cohesive energies of 22 transition metals missed by 0.4 eV per atom on average, and a compound carries its elements' errors in proportion.", "A label such as Ba1 counts that element's sites, in the structure's order.", "The formation energy is relative to bcc Ba, hcp Ru and O₂ molecules.", "Our list of phases has no other structure of this formula, so none was compared."], "caution": "Some of these results are doubtful; see the notes after them.", "values": {"formation_energy_eV_per_atom": -2.01, "energy_above_hull_meV_per_atom": 136, "cohesive_energy_eV_per_atom": 4.95, "band_gap_eV": 0.0, "states_at_fermi_level_per_eV_per_atom": 0.18, "unenhanced_sommerfeld_coefficient_mJ_per_K2_per_mol_of_atoms": 0.42, "density_g_per_cm3": 6.04, "volume_Å3_per_atom": 15.62, "magnetic_order": "none", "dimensions_of_bonding": 3, "is_polar": false, "nearest_neighbours_Å": {"Ru–O": 1.85, "Ba–O": 2.68}, "neighbours": {"Ba1": "6 O (2 at 2.84 and 4 at 2.89 Å) [BaO₆ octahedron; 8 more O at 3.38 Å]", "Ba2": "10 O (2 at 2.68, 4 at 2.82 and 4 at 2.85 Å)", "Ru": "6 O at 1.85 Å [RuO₆ octahedron]", "O1": "6 Ba (2 at 2.84 and 4 at 2.85 Å)", "O2": "1 Ru at 1.85 Å and 4 Ba (2 at 2.85 and 2 at 2.89 Å)", "O3": "1 Ru at 1.85 Å and 3 Ba (1 at 2.68 and 2 at 2.82 Å)"}, "shortest_distances_of_other_pairs_Å": {"Ba–Ru": 3.47, "Ba–Ba": 3.99}, "lowest_mixture_of_other_formulas": [{"formula": "Ba5Ru2O9(O2)", "space_group": "C2/c", "share_of_atoms": 0.409, "formation_energy_eV_per_atom": -2.271, "structure_is_from": "the Materials Project"}, {"formula": "Ba3Ru2O9", "space_group": "R-3c", "share_of_atoms": 0.318, "formation_energy_eV_per_atom": -2.036, "structure_is_from": "Alexandria"}, {"formula": "BaO2", "space_group": "I4/mmm", "share_of_atoms": 0.273, "formation_energy_eV_per_atom": -2.087, "structure_is_from": "the Materials Project"}], "energy_above_that_mixture_meV_per_atom": 136}, "structure": {"cell": {"a": 7.775, "c": 5.684}, "sites": [["Ba", "2a", 0, 0, 0], ["Ba", "4h", 0.1816, 0.6816, 0.5], ["Ru", "2d", 0, 0.5, 0], ["O", "2b", 0, 0, 0.5], ["O", "4g", 0.1685, 0.6685, 0], ["O", "8k", 0.3821, 0.8821, 0.233]], "relaxed_in": "r²SCAN", "before_relaxation": {"source": "a calculated one from the Alexandria database", "space_group": "P4/mbm", "cell": {"a": 7.9, "c": 5.747}, "sites": [["Ba", "2a", 0, 0, 0], ["Ba", "4h", 0.1814, 0.6814, 0.5], ["Ru", "2d", 0, 0.5, 0], ["O", "2b", 0, 0, 0.5], ["O", "4g", 0.1694, 0.6694, 0], ["O", "8k", 0.3818, 0.8818, 0.235]]}}, "notes_on_the_results": {"notes": ["The states at the Fermi level are averaged over about 0.1 eV. Its bands overlap so little that this average may be what gives it most of them, so they and the Sommerfeld coefficient are only rough.", "Through its 6 O, Ba1 shares edges with 8 Ba, and corners with 6 Ba (Ba–O–Ba 144 to 180°) and 4 Ru. Through its 10 O, Ba2 shares faces with 5 Ba and 2 Ru, edges with 4 Ba, and corners with 4 Ba and 2 Ru. Through its 6 O, Ru shares faces with 4 Ba, and corners with 8 Ba.", "No lower state came from starting with parallel or opposed spins. The first, coarse run had moments, which died in the relaxation.", "Any gap is under 0.05 eV, as the valence and conduction bands touch or nearly do. They are at most 0.01 eV apart.", "Its bands, in r²SCAN, touch or overlap only slightly, and that functional can close a real gap."]}, "run_times": {"relaxation_and_ground_state": ["The learned potential PET-MAD, first guess at the structure, which DFT may not use (22 atoms): 14 s on 4 vCPUs (AMD EPYC).", "r²SCAN single point, 6 runs (22 atoms): from 12 s (72 k-points, light settings) to 23 s (72 k-points, spin-polarised, light settings) on 4 vCPUs (AMD EPYC), summing to 1.9 min.", "r²SCAN single point, 5 runs: from 13 s (22 atoms, 72 k-points, spin-polarised, light settings) to 24 s (44 atoms, 48 k-points, spin-polarised, light settings) on 16 vCPUs (AMD EPYC), summing to 78 s.", "r²SCAN relaxation, 2 runs (22 atoms, 175 k-points, spin-polarised, 5 steps): 24 to 26 s each on 16 vCPUs (AMD EPYC).", "r²SCAN single point with band energies, 3 runs (22 atoms, 175 k-points): from 9 s (bands at 15 k-points) to 19 s (bands at 240 k-points) on 16 vCPUs (AMD EPYC), summing to 43 s.", "Together these used 54 vCPU-minutes."]}}